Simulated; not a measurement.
{"formula": "BaBiO2F", "space_group": "P2_1/m", "property": "orbital make-up of the electronic states", "method": {"name": "r²SCAN, with Löwdin's projections of the states", "program": "our DFT code", "known_error": "In our tests on 61 crystals, our DFT code and VASP agreed within 0.05 eV on a centre and 1 point on a share nine times in ten, but another choice of orbitals often changes a share by 10 to 60% of itself, and typically moves a centre by 0.1 eV, or by 0.3 for an early metal's d and 0.7 for a metal's p."}, "notes": ["Our DFT code projects the states on free atoms' orbitals, made orthogonal by Löwdin's method, and our own script averages over energy, so counts and shares are approximate.", "A shell's centre is the mean energy of the middle 80% of its filled states, over all its element's atoms, and its marks are the means around their 10% and 90% points. Its count includes its share of the bonds, so a formally empty shell has one too.", "What a shell has below the lowest energy that is counted, as in the 2s bands of N, O and F, is left out, so its count can be short.", "Energies are from the valence-band top, and states are counted down to −12 eV, or −17 for Ba 5p and Bi 6s. A shell may have gaps between its marks, so its centre is a mean and needn't be a level. Weight in a distant band can pull a mark far out, and the centre too.", "The shares of the highest filled and the lowest empty state are means over any states that are degenerate with them. Those within 0.3 eV can differ, since a flatter band nearby can outweigh that state.", "The rest of the states lies in shells that aren't named, such as most elements' outer s, or in no orbital, as between the atoms. Most metals' empty p shells aren't projected on, so their neighbours' counts and shares take in part of that weight.", "The empty d shell of Ba is projected on for the shares, and not for the counts.", "The d shell of Ba is wide enough to take in part of the neighbours' states, so its weight in the filled states can be too high.", "These states are calculated without spin–orbit coupling, which would split Ba 5p and Bi 6p."], "caution": "The crystal's structure or ground state is in some doubt; see the notes after the results.", "structure": {"cell": {"a": 6.986, "b": 4.308, "c": 8.205, "beta": 118.02}, "sites": [["Ba", "2e", 0.2239, 0.25, 0.4665], ["Bi", "2e", 0.1826, 0.25, 0.9622], ["O", "2e", 0.0254, 0.25, 0.6796], ["O", "2e", 0.9367, 0.25, 0.0522], ["F", "2e", 0.529, 0.25, 0.3683]], "relaxed_in": "r²SCAN", "starting_structure": "a calculated one from the Open Quantum Materials Database"}, "values": {"filled_shells": {"Ba 5p": {"electrons_per_atom": 5.9, "centre_eV": -10.48, "lower_mark_eV": -10.7, "upper_mark_eV": -9.4}, "Bi 6s": {"electrons_per_atom": 1.6, "centre_eV": -8.16, "lower_mark_eV": -9.8, "upper_mark_eV": -1.6}, "Bi 6p": {"electrons_per_atom": 1.5, "centre_eV": -2.83, "lower_mark_eV": -4.5, "upper_mark_eV": -0.8}, "O 2p": {"electrons_per_atom": 5.1, "centre_eV": -1.8, "lower_mark_eV": -5.0, "upper_mark_eV": -0.6}, "F 2p": {"electrons_per_atom": 5.8, "centre_eV": -2.92, "lower_mark_eV": -3.3, "upper_mark_eV": -2.4}}, "shares_within_0.3_eV_of_the_valence_band_top_percent": {"O 2p": 66, "Bi 6p": 13, "Bi 6s": 13, "F 2p": 3, "Ba 5d": 2, "the rest": 3}, "shares_within_0.3_eV_of_the_conduction_band_bottom_percent": {"Bi 6p": 52, "O 2p": 19, "Ba 5d": 7, "Bi 6s": 7, "F 2p": 1, "the rest": 14}, "shares_of_the_highest_filled_state_percent": {"O 2p": 66, "Bi 6s": 14, "Bi 6p": 11, "F 2p": 4, "Ba 5d": 1, "the rest": 3}, "shares_of_the_lowest_empty_state_percent": {"Bi 6p": 44, "O 2p": 23, "Bi 6s": 14, "Ba 5d": 10, "the rest": 9}}, "ground_state": {"method": "r²SCAN", "program": "our DFT code", "energy_above_hull_meV_per_atom": 50, "magnetic_order": "none"}, "notes_on_the_results": {"notes": ["The highest energy at which Ba 5p holds most of the states is −10.24 eV, and the next band begins 0.75 eV above that.", "The remaining notes are on the crystal's structure and ground state.", "The crystal's relaxation moved far from the starting structure.", "Without spin–orbit coupling, a wide gap in r²SCAN of an oxide of Bi is typically within about 10% of the measured edge of absorption."]}, "run_times": {"this_property": ["Our DFT code, r²SCAN single point with density of states, 2 runs (10 atoms, 96 k-points, 936-point k-mesh for the density of states): 22 to 23 s each on 16 vCPUs (AMD EPYC).", "Of these, the runs added for the analysis of the shells (methods run: r²SCAN) used 6.1 vCPU-minutes.", "Of these, the runs added for the analysis of the band edges (methods run: r²SCAN) used 5.9 vCPU-minutes.", "A calculation may also rest on runs that weren't added for it."]}}